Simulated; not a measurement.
{"formula": "Ni3S4", "space_group": "Fd-3m", "property": "magnetocrystalline anisotropy and orbital moments", "method": {"name": "r²SCAN with spin–orbit coupling, by second variation with a local stand-in for r²SCAN's exchange–correlation kernel in the spins' response", "program": "dft", "known_error": "We haven't tested its orbital moments against measurements."}, "notes": ["Orbital moments are means over a site's atoms, within atomic spheres, in second variation, and positive where parallel to the atom's spin.", "The finest k-mesh has 216 points, with 120 empty bands and a smearing of 0.1 eV.", "The remaining notes are on the crystal's structure and ground state.", "Without a U, r²SCAN can turn an insulating sulfide or selenide with moments into a metal, as r²SCAN did GaV₄S₈ in our tests, though most such metals had no gap in HSE06 either."], "caution": "The crystal's structure or ground state is in some doubt; see the notes after the results.", "values": {"anisotropy_constant_MJ_per_m3": null, "orbital_moments_μB": {"spins along a": {"Ni1": 0.04, "Ni2": 0.021}}}, "structure": {"origin_choice": 2, "cell": {"a": 9.419}, "sites": [["Ni", "8a", 0.125, 0.125, 0.125], ["Ni", "16d", 0.5, 0.5, 0.5], ["S", "32e", 0.2582, 0.2582, 0.2582]], "relaxed_in": "r²SCAN", "starting_structure": "a measured one from the Crystallography Open Database"}, "ground_state": {"method": "r²SCAN", "program": "dft", "energy_above_hull_meV_per_atom": 0, "magnetic_order": "ferrimagnetic"}, "notes_on_the_results": {"notes": ["In the calculated order, spins are parallel out to 3.33 Å, and opposed in all of the Ni1–Ni2 pairs at 3.90 Å and in none of the Ni1–Ni1 pairs at 4.08 Å. An element's sites are numbered as they come in the structure. The real crystal's pattern can be another.", "Spin–orbit coupling is added to the collinear state by second variation. In r²SCAN the spin moments within atomic spheres are Ni1 −0.51, Ni2 0.42 μB.", "The crystal and its order are cubic, so to second order in the coupling no direction is favoured. The fourth-order constant that is left isn't calculated. In a metal it is usually some hundredths of a MJ/m³, but can be much more where an atom has a large orbital moment.", "The remaining notes are on the crystal's structure and ground state.", "DFT often gives a metal weak moments that the real one lacks, so this one's may not be real."]}, "run_times": {"this_property": ["r²SCAN single point with force-theorem magnetic anisotropy (14 atoms, 6×6×6 k-mesh, spin-polarised): 69 s on 4 vCPUs (AMD EPYC)."]}}